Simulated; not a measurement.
{"formula": "BaSrMnO4", "space_group": "I4mm", "property": "effective masses", "method": {"name": "r²SCAN+U without spin–orbit coupling or phonons, as the bare bands' conductivity masses, averaged over each edge's carriers at 300 K", "program": "The DFT code and BoltzTraP2 26.3.1", "known_error": "We have no test on magnets, whose masses depend strongly on the functional and the U."}, "notes": ["A carrier's mass is the harmonic mean over directions.", "The distance to the next band is the least at one k-point, among the states within 0.1 eV of the edge.", "The masses are averaged over magnetic domains.", "The moments are held in their order, which a real crystal may have lost at 300 K. Another order, even of nearly the same energy, can halve or double a heavy mass.", "Values are capped at 50 mₑ. A heavier mass is only rough, and the interpolation's noise can make it far too light.", "These masses can depend strongly on the U, and with the same U two codes differed by a quarter in one of our tests. Real carriers in such a crystal may hop as small polarons, which are left out.", "The remaining notes are on the crystal's structure and ground state.", "In our tests on oxides, the gap in r²SCAN with a U missed measured ones by 0.5 eV on average, and was about as often too wide as too narrow.", "r²SCAN+U can choose the wrong magnetic order, or give one to a crystal that really has none."], "caution": "Some of these results are doubtful; see the notes after them.", "structure": {"cell": {"a": 3.863, "c": 12.923}, "sites": [["Ba", "2a", 0, 0, 0], ["Sr", "2a", 0, 0, 0.2868], ["Mn", "2a", 0, 0, 0.6491], ["O", "2a", 0, 0, 0.4978], ["O", "2a", 0, 0, 0.7974], ["O", "4b", 0, 0.5, 0.1526]], "relaxed_in": "r²SCAN+U (U = 1.7 eV on Mn)", "starting_structure": "a calculated one from the Alexandria database"}, "values": {"electron_mass_mₑ": 0.44, "electron_masses_by_direction_mₑ": {"in the ab plane": 0.29, "along c": "over 50"}, "electron_density_of_states_mass_mₑ": 1.5, "effective_density_of_conduction_states_at_300_K_per_cm3": 4.6e+19, "distance_to_the_next_conduction_band_of_its_spin_eV": 1.21, "hole_mass_mₑ": 1.7, "hole_masses_by_direction_mₑ": {"in the ab plane": 1.2, "along c": 6.6}, "hole_density_of_states_mass_mₑ": 4.7, "effective_density_of_valence_states_at_300_K_per_cm3": 2.6e+20, "distance_to_the_next_valence_band_of_its_spin_eV": 0.0}, "ground_state": {"method": "r²SCAN+U", "program": "dft", "energy_above_hull_meV_per_atom": 42, "magnetic_order": "antiferromagnetic"}, "notes_on_the_results": {"notes": ["Electrons: 0.29 mₑ in the ab plane and over 70000 along c, with a harmonic mean of 0.44. Their density-of-states mass, with all bands and valleys, is 1.50 mₑ. At the edge's own wavevector, the next band of its spin lies 1.48 eV higher. Among the states within 0.1 eV of the edge, that vertical distance falls to about 1.21 eV.", "The gap of these bands, 0.91 eV, is well under HSE06's, 2.03, but HSE06 can overstate the gaps of such compounds, so either may be the nearer.", "The magnetic cell is twice as large as the crystal's primitive cell. That folds the bands, so the next band can be the same one, brought from another wavevector."]}, "run_times": {"this_property": ["r²SCAN+U single point with band energies, 6 runs (14 atoms, 200 k-points, spin-polarised): from 18 s (bands at 253 k-points) to 82 s (bands at 320 k-points) on 16 vCPUs, summing to 4.2 min.", "BoltzTraP2, band interpolation and Boltzmann transport (14 atoms, 18 bands, 819 irreducible k-points): 33 s on 4 vCPUs (AMD EPYC).", "Together these used 70 vCPU-minutes."]}}